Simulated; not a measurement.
{"series": "Ions by the loss of F from IrH₃₋ₙFₙ, in the gas", "what_changes": "the number of H ligands that F replaces, n", "about": "These values are gathered from the members' own records, and the series may have further members that aren't given here. A pair of members is compared in the methods that have both. The methods disagree on it if two put it in opposite orders, each by more than any stated margin, and it's otherwise too close to tell if one is within that margin. Signs are counted likewise. A percentage is null where the mean size is within the margin. Agreement between methods doesn't show that they're right.", "quantities": [{"quantity": "the threshold at 0 K of dissociative attachment, with the electron on what is lost, in eV", "methods_and_checks": ["A threshold is the least energy that an electron has to bring for the parts at rest, with no barrier or resonance calculated, and a negative one means that the step gives out energy. Single points in PySCF, in a triple-zeta basis with diffuse functions (quadruple zeta for CCSD(T)), on ωB97X-D3(BJ) structures, with a shared spin–orbit shift and, unless the value is vertical, zero-point energy. A member may never have been made. Each ion has the lowest form that any start reached. Other isomers weren't searched for, and may lie lower. Thresholds of attachment aren't checked against measurements."], "members": [{"member": "e⁻ + IrH2F → IrH2 + F⁻", "ωB97M-V": 0.73, "PBE0-D3(BJ)": 0.72, "r²SCAN-D4": 0.88, "B2GP-PLYP-D3(BJ)": 0.62, "CCSD(T)": 0.66}, {"member": "e⁻ + IrHF2 → IrHF + F⁻", "note": "The quartet of IrHF lies too close to its doublet to be sure of its spin.", "ωB97M-V": 1.36, "PBE0-D3(BJ)": 1.51, "r²SCAN-D4": 1.77, "B2GP-PLYP-D3(BJ)": 1.37, "CCSD(T)": 1.42}, {"member": "e⁻ + IrF3 → IrF2 + F⁻", "ωB97M-V": -0.35, "PBE0-D3(BJ)": -0.14, "r²SCAN-D4": 0.35, "B2GP-PLYP-D3(BJ)": -0.31, "CCSD(T)": -0.27}], "agreement": {"margin": 0.05, "all methods": {"on_each_member's_sign": {"agree": 2, "disagree": 1}, "on_each_pair's_order": {"agree": 3, "disagree": 0}}, "PBE0-D3(BJ) against ωB97M-V": {"on_each_member's_sign": {"agree": 3, "disagree": 0}, "on_each_pair's_order": {"agree": 3, "disagree": 0}, "mean_difference": 0.117, "mean_absolute_difference_as_percent_of_the_mean_size": 15.2, "mean_absolute_difference_in_changes_between_members_as_percent_of_their_mean_size": 12.9}, "r²SCAN-D4 against ωB97M-V": {"on_each_member's_sign": {"agree": 2, "disagree": 1}, "on_each_pair's_order": {"agree": 3, "disagree": 0}, "mean_difference": 0.42, "mean_absolute_difference_as_percent_of_the_mean_size": 51.6, "mean_absolute_difference_in_changes_between_members_as_percent_of_their_mean_size": 32.2}, "B2GP-PLYP-D3(BJ) against ωB97M-V": {"on_each_member's_sign": {"agree": 3, "disagree": 0}, "on_each_pair's_order": {"agree": 3, "disagree": 0}, "mean_difference": -0.02, "mean_absolute_difference_as_percent_of_the_mean_size": 6.6, "mean_absolute_difference_in_changes_between_members_as_percent_of_their_mean_size": 8.8}, "CCSD(T) against ωB97M-V": {"on_each_member's_sign": {"agree": 3, "disagree": 0}, "on_each_pair's_order": {"agree": 3, "disagree": 0}, "mean_difference": 0.0233, "mean_absolute_difference_as_percent_of_the_mean_size": 8.6, "mean_absolute_difference_in_changes_between_members_as_percent_of_their_mean_size": 8.8}}}, {"quantity": "the threshold at 0 K of dissociative ionisation, in eV", "methods_and_checks": ["A threshold is the least energy that an electron has to bring for the parts at rest, with no barrier or resonance calculated, and a negative one means that the step gives out energy. Single points in PySCF, in a triple-zeta basis with diffuse functions (quadruple zeta for CCSD(T)), on ωB97X-D3(BJ) structures, with a shared spin–orbit shift and, unless the value is vertical, zero-point energy. A member may never have been made. Each ion has the lowest form that any start reached. Other isomers weren't searched for, and may lie lower. The check that follows covers only the members that are marked as within it. On 16 measured thresholds of dissociative ionisation (of halomethanes, three hydrides and three carbonyls), ωB97M-V is off by a mean of 0.25 eV (2.1%), which passes the limit of 3% that was set beforehand, as do its trends."], "members": [{"member": "e⁻ + IrH2F → IrH2⁺ + F + 2 e⁻", "ωB97M-V": 12.8, "PBE0-D3(BJ)": 12.7, "r²SCAN-D4": 12.98, "B2GP-PLYP-D3(BJ)": 12.78, "CCSD(T)": 12.79}, {"member": "e⁻ + IrHF2 → IrHF⁺ + F + 2 e⁻", "ωB97M-V": 14.08, "PBE0-D3(BJ)": 14.06, "r²SCAN-D4": 14.36, "B2GP-PLYP-D3(BJ)": 14.14, "CCSD(T)": 14.16}, {"member": "e⁻ + IrF3 → IrF2⁺ + F + 2 e⁻", "ωB97M-V": 13.69, "PBE0-D3(BJ)": 13.53, "r²SCAN-D4": 13.74, "B2GP-PLYP-D3(BJ)": 13.6, "CCSD(T)": 13.6}], "agreement": {"margin": 0.05, "all methods": {"on_each_member's_sign": {"agree": 3, "disagree": 0}, "on_each_pair's_order": {"agree": 3, "disagree": 0}}, "PBE0-D3(BJ) against ωB97M-V": {"on_each_member's_sign": {"agree": 3, "disagree": 0}, "on_each_pair's_order": {"agree": 3, "disagree": 0}, "mean_difference": -0.0933, "mean_absolute_difference_as_percent_of_the_mean_size": 0.7, "mean_absolute_difference_in_changes_between_members_as_percent_of_their_mean_size": 10.9}, "r²SCAN-D4 against ωB97M-V": {"on_each_member's_sign": {"agree": 3, "disagree": 0}, "on_each_pair's_order": {"agree": 3, "disagree": 0}, "mean_difference": 0.17, "mean_absolute_difference_as_percent_of_the_mean_size": 1.3, "mean_absolute_difference_in_changes_between_members_as_percent_of_their_mean_size": 18.0}, "B2GP-PLYP-D3(BJ) against ωB97M-V": {"on_each_member's_sign": {"agree": 3, "disagree": 0}, "on_each_pair's_order": {"agree": 3, "disagree": 0}, "mean_difference": -0.0167, "mean_absolute_difference_as_percent_of_the_mean_size": 0.4, "mean_absolute_difference_in_changes_between_members_as_percent_of_their_mean_size": 11.7}, "CCSD(T) against ωB97M-V": {"on_each_member's_sign": {"agree": 3, "disagree": 0}, "on_each_pair's_order": {"agree": 3, "disagree": 0}, "mean_difference": -0.00667, "mean_absolute_difference_as_percent_of_the_mean_size": 0.4, "mean_absolute_difference_in_changes_between_members_as_percent_of_their_mean_size": 13.3}}}, {"quantity": "the threshold at 0 K of dissociative attachment, with the electron on what remains, in eV", "methods_and_checks": ["A threshold is the least energy that an electron has to bring for the parts at rest, with no barrier or resonance calculated, and a negative one means that the step gives out energy. Single points in PySCF, in a triple-zeta basis with diffuse functions (quadruple zeta for CCSD(T)), on ωB97X-D3(BJ) structures, with a shared spin–orbit shift and, unless the value is vertical, zero-point energy. A member may never have been made. Each ion has the lowest form that any start reached. Other isomers weren't searched for, and may lie lower. Thresholds of attachment aren't checked against measurements."], "members": [{"member": "e⁻ + IrH2F → IrH2⁻ + F", "note": "The methods disagree on the spin of IrH2⁻: the triplet is lower in ωB97M-V, by up to 0.03 eV. The relaxed IrH2⁻ is taken as the singlet in every method. ωB97M-V is 0.39 eV from CCSD(T) for this value, so the main value is unsure.", "ωB97M-V": 3.33, "PBE0-D3(BJ)": 3.12, "r²SCAN-D4": 3.26, "B2GP-PLYP-D3(BJ)": 2.96, "CCSD(T)": 2.93}, {"member": "e⁻ + IrHF2 → IrHF⁻ + F", "ωB97M-V": 2.12, "PBE0-D3(BJ)": 2.22, "r²SCAN-D4": 2.46, "B2GP-PLYP-D3(BJ)": 2.1, "CCSD(T)": 2.12}, {"member": "e⁻ + IrF3 → IrF2⁻ + F", "ωB97M-V": 0.49, "PBE0-D3(BJ)": 0.53, "r²SCAN-D4": 0.83, "B2GP-PLYP-D3(BJ)": 0.32, "CCSD(T)": 0.29}], "agreement": {"margin": 0.05, "all methods": {"on_each_member's_sign": {"agree": 3, "disagree": 0}, "on_each_pair's_order": {"agree": 3, "disagree": 0}}, "PBE0-D3(BJ) against ωB97M-V": {"on_each_member's_sign": {"agree": 3, "disagree": 0}, "on_each_pair's_order": {"agree": 3, "disagree": 0}, "mean_difference": -0.0233, "mean_absolute_difference_as_percent_of_the_mean_size": 5.9, "mean_absolute_difference_in_changes_between_members_as_percent_of_their_mean_size": 10.9}, "r²SCAN-D4 against ωB97M-V": {"on_each_member's_sign": {"agree": 3, "disagree": 0}, "on_each_pair's_order": {"agree": 3, "disagree": 0}, "mean_difference": 0.203, "mean_absolute_difference_as_percent_of_the_mean_size": 12.6, "mean_absolute_difference_in_changes_between_members_as_percent_of_their_mean_size": 14.4}, "B2GP-PLYP-D3(BJ) against ωB97M-V": {"on_each_member's_sign": {"agree": 3, "disagree": 0}, "on_each_pair's_order": {"agree": 3, "disagree": 0}, "mean_difference": -0.187, "mean_absolute_difference_as_percent_of_the_mean_size": 9.4, "mean_absolute_difference_in_changes_between_members_as_percent_of_their_mean_size": 12.3}, "CCSD(T) against ωB97M-V": {"on_each_member's_sign": {"agree": 3, "disagree": 0}, "on_each_pair's_order": {"agree": 3, "disagree": 0}, "mean_difference": -0.2, "mean_absolute_difference_as_percent_of_the_mean_size": 10.1, "mean_absolute_difference_in_changes_between_members_as_percent_of_their_mean_size": 14.1}}}]}